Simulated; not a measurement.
{"material": "amorphous SiO₂/largely crystalline HfO₂ with an oxide layer of 75% Al and 25% Ti", "family": "dipole layers between amorphous silica and largely crystalline hafnia", "design": {"dopant": "Al", "codopant": "Ti", "share": 25}, "added_cations_1e14_per_cm2": {"Al": 5.44, "Ti": 1.81}, "method": "Learned potentials made this structure. NEP89 quenched the two films, and PET-MAD relaxed them, and then, with every mass set to 25 u, melted the middle of the stack at 5000 K, held it at 3200 K for 4.5 ps, cooled it to 1400 K in 9 ps and then to 100 K, and relaxed it. r²SCAN at 500 eV (PAW, Γ point, dipole correction) then relaxed it for up to 12 steps, towards 0.12 eV/Å. Atoms tagged 0 stayed where the potentials put them, and those tagged 2 moved as one body. The undoped stacks' and crystalline oxides' values were calculated beforehand in the DFT code, with the same PAW files. A threshold shift is the vacuum step of a blank, which is the same stack with a layer of HfO₂, less this stack's.", "check_against_measurements": "This method missed its check: for six elements, differences between mean shifts were 0.32 V off, where 0.25 was allowed and predicting no change gives 0.44. That supports a large change's direction, and not its size. The other quantities are unchecked. Measured with Al alone, in other stacks: +40 mV for each 10¹⁴/cm² (Suarez-Segovia et al., IEEE Electron Device Letters), and +0.12 V for 0.56 nm of its oxide (Zheng et al., IEEE Transactions on Electron Devices, 2022). Measured with Ti alone, in other stacks: about +0.25 V for 1 nm of its oxide (Maeng et al., Applied Physics Letters 96, 082905, 2010).", "limits": "There is no silicon channel, gate metal or fixed charge, and the layer was put at the interface by hand. The potentials have no explicit long-range electrostatics. PET-MAD's energies favour large dipoles more than r²SCAN's do, so it probably exaggerates differences between layers. The slab's free faces can set its gap. The melt's height is fixed by an assumed volume for each oxide, which the added thickness mostly repeats.", "note": "This is one small glass. Its step scatters from glass to glass by 0.6 to 1.2 V, depending on the layer, so only the mean of many is a prediction. A state's shares are as the DFT code divides it among the atoms, and another division would give other shares.", "zero_of_the_shifts": "The blank only adds HfO₂ to HfO₂, which should shift nothing, yet its vacuum step lies 0.26 ± 0.05 V from that of the stack with no layer, for an unknown cause. So the zero of these shifts is unsure by about that much, and those from the blank were mostly more negative than the measured ones.", "threshold_shift_of_all_cells_V": {"mean": 0.167, "standard_error": 0.069, "cells": 128, "mean_from_the_stack_with_no_layer": 0.431}, "r2SCAN": {"vacuum_step_hafnia_less_silica_eV": -1.033, "slab_gap_eV": 2.856, "highest_filled_state_shares": {"Si": 0.0, "O": 0.94, "Hf": 0.04, "Al": 0.02, "Ti": 0.0}, "lowest_empty_state_shares": {"Si": 0.0, "O": 0.2, "Hf": 0.04, "Al": 0.0, "Ti": 0.76}, "threshold_shift_V": -1.049, "largest_force_left_eV_per_angstrom": 0.094, "dopants": {"Al": {"effective_coordination_number": 3.92, "oxygen_bond_angstrom": 1.771, "share_of_its_oxygens_on_Si": 0.43, "share_of_its_oxygens_on_Hf": 0.62}, "Ti": {"effective_coordination_number": 4.6, "oxygen_bond_angstrom": 1.883, "share_of_its_oxygens_on_Si": 0.22, "share_of_its_oxygens_on_Hf": 0.78}}, "Si_O_Si_bridges": 43, "oxygens_on_one_Si": 11, "O_O_bonds": 0}, "structure_from_the_learned_potentials": {"cell_angstrom": [10.5, 10.5, 29.0], "elements": "Si Si Si O O Si O Si O O O O O Si O Si O Si O O O Si O O Si O O O O O Si Si Si O Si Si O Si O O O O Si O Si O O O O O Si Si O O O Si Si O O O Si O O Si O O O O O O O O Hf O O O Hf O O O O O O O O O O O Hf Hf O O O O Hf O Hf Hf Hf Hf Hf O O O O Hf O Hf O Hf Hf O O O O Hf O O Hf O Hf Hf Hf O O Hf Hf O Hf Hf O O O O Hf O O O O O O O O O Al O Al O Al Al O O O O Ti O Al O Ti Al O O O O O", "tags": "100000100111101010100010000011111100110000011010001111111110111101101000122212212212222111111221112121211212122211211122211221112212212111221221111111111111111111111", "positions_angstrom": [[4.734, 6.004, 12.052], [4.351, 6.326, 9.016], [2.448, 8.462, 8.167], [2.838, 4.144, 6.327], [7.627, 9.33, 5.469], [5.653, 1.527, 7.917], [4.913, 0.946, 9.268], [7.677, 0.293, 6.164], [6.146, 0.677, 6.597], [8.37, 6.561, 12.574], [1.868, 10.392, 17.506], [4.046, 6.116, 10.581], [0.981, 1.182, 15.174], [7.079, 5.138, 6.27], [4.537, 8.208, 15.803], [1.261, 4.443, 6.577], [1.221, 6.064, 10.16], [0.442, 7.311, 6.518], [4.017, 9.745, 11.098], [1.574, 8.473, 6.784], [0.241, 3.421, 5.776], [9.214, 2.897, 6.092], [8.494, 3.85, 11.853], [8.537, 1.519, 5.433], [8.112, 7.9, 6.1], [5.745, 7.101, 8.858], [7.882, 7.853, 7.72], [10.353, 6.924, 7.969], [9.601, 4.623, 9.762], [0.123, 0.102, 11.828], [8.688, 7.636, 11.401], [9.341, 10.068, 12.693], [7.673, 5.073, 12.56], [10.275, 7.777, 11.338], [7.291, 6.694, 8.71], [4.309, 4.074, 7.006], [4.85, 7.582, 12.487], [3.403, 9.149, 15.28], [3.362, 9.729, 8.515], [4.557, 2.524, 7.318], [8.149, 4.062, 5.708], [8.451, 0.153, 7.582], [8.473, 1.536, 8.45], [8.28, 9.16, 11.795], [3.596, 0.159, 9.811], [7.405, 5.312, 7.861], [1.47, 8.523, 9.469], [3.285, 7.091, 8.082], [7.002, 2.208, 8.52], [9.685, 7.836, 5.665], [3.664, 8.668, 12.248], [9.506, 3.251, 10.686], [8.05, 6.93, 10.1], [3.862, 5.163, 13.082], [9.759, 6.184, 14.872], [9.068, 4.805, 15.452], [1.244, 1.278, 11.475], [8.972, 1.843, 9.988], [7.001, 8.374, 17.802], [4.376, 4.826, 8.44], [1.235, 7.572, 10.738], [6.198, 5.277, 11.93], [0.433, 2.709, 11.283], [0.208, 5.566, 9.001], [0.984, 4.418, 8.197], [2.2, 0.952, 10.161], [3.384, 9.423, 13.654], [9.368, 2.627, 7.69], [7.593, 0.843, 18.95], [7.318, 6.586, 5.535], [1.026, 5.926, 5.939], [5.529, 4.662, 6.08], [1.314, 9.893, 19.454], [3.867, 6.432, 21.744], [6.354, 1.186, 23.503], [3.867, 9.932, 21.746], [6.434, 2.687, 19.399], [6.396, 6.432, 21.547], [1.149, 6.428, 21.568], [0.068, 4.571, 19.712], [6.353, 4.684, 23.501], [3.554, 1.178, 23.564], [2.495, 8.319, 19.45], [8.794, 8.18, 23.567], [1.108, 4.679, 23.524], [6.354, 8.189, 23.497], [9.123, 2.925, 21.752], [7.835, 4.633, 16.517], [9.106, 8.019, 18.498], [1.135, 3.169, 15.985], [0.005, 8.238, 20.006], [5.563, 4.671, 19.681], [2.634, 6.128, 17.513], [6.396, 9.939, 21.543], [2.406, 6.429, 23.147], [7.217, 7.49, 15.221], [0.306, 10.04, 16.258], [1.483, 2.995, 19.402], [10.241, 1.177, 22.047], [6.282, 9.752, 19.371], [7.647, 9.93, 23.131], [5.176, 8.117, 19.946], [1.15, 9.93, 21.566], [5.273, 1.145, 19.967], [1.874, 5.044, 15.226], [2.405, 2.928, 23.147], [1.87, 8.521, 15.616], [10.238, 4.677, 22.049], [6.871, 2.371, 15.19], [7.646, 6.43, 23.134], [2.405, 9.929, 23.148], [9.123, 9.928, 21.75], [9.689, 9.134, 14.009], [2.777, 4.661, 19.587], [6.398, 2.928, 21.544], [4.151, 4.719, 17.935], [5.497, 6.28, 17.639], [10.012, 9.981, 18.215], [7.646, 2.926, 23.133], [3.554, 8.179, 23.563], [4.985, 4.682, 22.028], [6.502, 6.68, 19.409], [1.716, 6.532, 19.479], [1.151, 2.924, 21.565], [3.869, 2.931, 21.748], [1.077, 6.618, 16.259], [3.703, 1.056, 17.765], [2.877, 2.838, 14.798], [4.984, 8.183, 22.025], [4.986, 1.182, 22.027], [0.237, 2.46, 17.748], [1.11, 8.181, 23.524], [8.792, 4.676, 23.565], [2.587, 3.153, 17.485], [10.239, 8.18, 22.049], [10.411, 1.302, 19.925], [9.78, 8.225, 16.376], [2.553, 1.216, 19.487], [1.11, 1.181, 23.524], [8.796, 1.176, 23.566], [5.094, 2.771, 17.882], [9.124, 6.429, 21.755], [3.553, 4.681, 23.562], [0.312, 6.819, 18.094], [9.314, 4.636, 18.379], [10.276, 4.767, 16.777], [6.039, 7.635, 16.478], [8.361, 6.075, 18.748], [8.858, 7.767, 14.876], [3.458, 4.479, 14.589], [4.825, 4.554, 15.732], [7.8, 8.318, 20.003], [9.679, 3.339, 14.888], [2.296, 1.321, 12.663], [9.278, 1.391, 18.437], [2.297, 7.864, 11.898], [2.589, 1.189, 14.331], [9.088, 0.848, 16.336], [8.498, 1.789, 14.874], [6.496, 4.074, 15.485], [7.601, 4.726, 14.155], [8.572, 0.863, 13.323], [8.358, 3.157, 18.737], [3.514, 0.287, 15.623], [4.94, 10.14, 17.914]]}, "structure_after_r2SCAN": {"cell_angstrom": [10.5, 10.5, 29.0], "elements": "Si Si Si O O Si O Si O O O O O Si O Si O Si O O O Si O O Si O O O O O Si Si Si O Si Si O Si O O O O Si O Si O O O O O Si Si O O O Si Si O O O Si O O Si O O O O O O O O Hf O O O Hf O O O O O O O O O O O Hf Hf O O O O Hf O Hf Hf Hf Hf Hf O O O O Hf O Hf O Hf Hf O O O O Hf O O Hf O Hf Hf Hf O O Hf Hf O Hf Hf O O O O Hf O O O O O O O O O Al O Al O Al Al O O O O Ti O Al O Ti Al O O O O O", "tags": "100000100111101010100010000011111100110000011010001111111110111101101000122212212212222111111221112121211212122211211122211221112212212111221221111111111111111111111", "positions_angstrom": [[4.786, 6.03, 12.018], [4.351, 6.326, 9.016], [2.448, 8.462, 8.167], [2.838, 4.144, 6.327], [7.627, 9.33, 5.469], [5.653, 1.527, 7.917], [4.927, 0.944, 9.262], [7.677, 0.293, 6.164], [6.146, 0.677, 6.597], [8.394, 6.609, 12.545], [1.996, 10.576, 17.499], [4.045, 6.108, 10.573], [1.039, 1.355, 15.183], [7.079, 5.138, 6.27], [4.617, 8.385, 15.849], [1.261, 4.443, 6.577], [1.223, 6.072, 10.162], [0.442, 7.311, 6.518], [4.035, 9.761, 11.077], [1.574, 8.473, 6.784], [0.241, 3.421, 5.776], [9.214, 2.897, 6.092], [8.529, 3.885, 11.86], [8.537, 1.519, 5.433], [8.112, 7.9, 6.1], [5.745, 7.101, 8.858], [7.882, 7.853, 7.72], [10.353, 6.924, 7.969], [9.588, 4.642, 9.743], [0.142, 0.168, 11.8], [8.709, 7.698, 11.389], [9.365, 10.159, 12.684], [7.709, 5.125, 12.542], [10.298, 7.815, 11.339], [7.291, 6.694, 8.71], [4.309, 4.074, 7.006], [4.927, 7.613, 12.411], [3.486, 9.288, 15.258], [3.362, 9.729, 8.515], [4.557, 2.524, 7.318], [8.149, 4.062, 5.708], [8.451, 0.153, 7.582], [8.473, 1.536, 8.45], [8.314, 9.232, 11.782], [3.604, 0.17, 9.8], [7.405, 5.312, 7.861], [1.473, 8.523, 9.465], [3.285, 7.091, 8.082], [7.002, 2.208, 8.52], [9.685, 7.836, 5.665], [3.714, 8.678, 12.225], [9.513, 3.277, 10.677], [8.061, 6.986, 10.088], [3.924, 5.228, 13.078], [9.806, 6.338, 14.873], [9.125, 4.963, 15.464], [1.268, 1.328, 11.455], [8.971, 1.863, 9.988], [7.105, 8.585, 17.804], [4.376, 4.826, 8.44], [1.25, 7.581, 10.743], [6.243, 5.299, 11.876], [0.459, 2.756, 11.246], [0.212, 5.574, 9.001], [0.984, 4.418, 8.197], [2.227, 0.982, 10.15], [3.474, 9.42, 13.631], [9.368, 2.627, 7.69], [7.724, 1.054, 18.963], [7.318, 6.586, 5.535], [1.026, 5.926, 5.939], [5.529, 4.662, 6.08], [1.463, 10.088, 19.458], [4.032, 6.646, 21.75], [6.519, 1.4, 23.509], [4.032, 10.145, 21.752], [6.564, 2.896, 19.404], [6.561, 6.646, 21.552], [1.314, 6.642, 21.573], [0.204, 4.784, 19.708], [6.518, 4.897, 23.507], [3.719, 1.392, 23.57], [2.622, 8.506, 19.446], [8.958, 8.394, 23.573], [1.273, 4.892, 23.53], [6.519, 8.402, 23.502], [9.288, 3.139, 21.758], [7.889, 4.811, 16.521], [9.222, 8.226, 18.507], [1.202, 3.348, 15.998], [0.146, 8.434, 20.005], [5.694, 4.88, 19.7], [2.716, 6.303, 17.507], [6.56, 10.153, 21.548], [2.57, 6.643, 23.153], [7.291, 7.663, 15.229], [0.418, 10.217, 16.279], [1.624, 3.195, 19.408], [10.406, 1.391, 22.053], [6.395, 9.974, 19.36], [7.811, 10.144, 23.137], [5.314, 8.34, 19.948], [1.315, 10.144, 21.572], [5.428, 1.359, 19.982], [1.947, 5.21, 15.234], [2.57, 3.141, 23.152], [1.948, 8.69, 15.624], [10.403, 4.89, 22.055], [6.963, 2.492, 15.26], [7.811, 6.644, 23.14], [2.57, 10.143, 23.153], [9.288, 10.142, 21.756], [9.748, 9.232, 13.98], [2.907, 4.859, 19.599], [6.563, 3.142, 21.55], [4.268, 4.921, 17.95], [5.606, 6.476, 17.646], [10.155, 10.171, 18.23], [7.811, 3.14, 23.139], [3.718, 8.393, 23.569], [5.15, 4.895, 22.034], [6.623, 6.887, 19.418], [1.817, 6.729, 19.474], [1.316, 3.137, 21.571], [4.034, 3.144, 21.754], [1.159, 6.793, 16.263], [3.799, 1.275, 17.697], [2.935, 2.994, 14.789], [5.149, 8.397, 22.031], [5.151, 1.395, 22.033], [0.361, 2.646, 17.76], [1.274, 8.394, 23.53], [8.957, 4.89, 23.571], [2.692, 3.358, 17.476], [10.404, 8.393, 22.055], [10.552, 1.496, 19.931], [9.858, 8.417, 16.375], [2.702, 1.427, 19.452], [1.275, 1.395, 23.53], [8.961, 1.39, 23.572], [5.224, 2.992, 17.886], [9.288, 6.643, 21.761], [3.717, 4.895, 23.568], [0.407, 7.011, 18.088], [9.431, 4.842, 18.399], [10.344, 4.944, 16.787], [6.134, 7.827, 16.492], [8.475, 6.277, 18.753], [8.93, 7.924, 14.896], [3.524, 4.626, 14.614], [4.897, 4.707, 15.739], [7.924, 8.531, 20.0], [9.741, 3.49, 14.915], [2.316, 1.377, 12.652], [9.402, 1.582, 18.45], [2.339, 7.872, 11.885], [2.621, 1.365, 14.317], [9.182, 1.028, 16.376], [8.583, 1.923, 14.893], [6.564, 4.201, 15.508], [7.637, 4.815, 14.145], [8.63, 0.967, 13.335], [8.495, 3.356, 18.748], [3.584, 0.434, 15.541], [5.064, 10.401, 17.894]]}, "run_times": ["melt and quench of 2 cells with the learned potential PET-MAD, 64 runs (165 atoms): 2,324 to 6,083 s each on 4 vCPUs (AMD EPYC, Intel Xeon).", "r²SCAN relaxation, 128 runs (165 atoms): 109 to 715 s each on 16 vCPUs (AMD EPYC, Intel Xeon).", "HSE06 single point, 4 runs (165 atoms): 461 to 932 s each on 16 vCPUs (AMD EPYC, Intel Xeon)."]}